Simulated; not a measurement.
{"formula": "VCrPd14", "space_group": "P4/mmm", "property": "altermagnetism and spin splitting", "method": {"name": "r²SCAN", "program": "dft", "known_error": "Its classing of a given order agreed with a second analysis for all 137 antiferromagnets in our tests, so it is as sure as the calculated order and structure."}, "notes": ["In the calculated order, spins are opposed in all of the Cr–V pairs at 3.88 Å and in none of the Cr–Cr pairs at 5.49 Å. The real crystal's pattern can be another.", "The remaining notes are on the crystal's structure and ground state.", "r²SCAN puts the magnetic metals Cr, Fe and Co too low in energy beside many of their compounds, so one that has been made can seem unstable, most of all where that element is among its competing phases.", "r²SCAN can give a metal moments that are too large, or that the real one lacks, and can choose the wrong order."], "structure": {"cell": {"a": 5.493, "c": 7.817}, "sites": [["V", "1a", 0, 0, 0], ["Cr", "1c", 0.5, 0.5, 0], ["Pd", "1b", 0, 0, 0.5], ["Pd", "1d", 0.5, 0.5, 0.5], ["Pd", "2e", 0, 0.5, 0.5], ["Pd", "2f", 0, 0.5, 0], ["Pd", "8r", 0.2486, 0.2486, 0.2425]], "relaxed_in": "r²SCAN", "starting_structure": "a calculated one from the Alexandria database"}, "values": {"is_altermagnet": false, "largest_spin_moment_within_a_sphere_μB": 3.23}, "ground_state": {"method": "r²SCAN", "program": "dft", "energy_above_hull_meV_per_atom": 11, "magnetic_order": "antiferromagnetic"}, "notes_on_the_results": {"notes": ["It isn't an altermagnet, since a translation takes one spin's atoms to the other's, which makes the two spins' bands the same at every k-point. None of the orders that were searched is one."]}}